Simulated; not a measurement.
{"material": "amorphous Si₀.₈Ta₀.₂O₁.₅₃N₀.₃₈ on GaSb", "family": "amorphous insulators on silicon, germanium and other cubic channels", "design": {"channel": "GaSb", "host": "Si", "guest": "Ta", "share": 0.2, "nitrogen": 0.2}, "what": "one cell of amorphous Si₀.₈Ta₀.₂O₁.₅₃N₀.₃₈", "formula": "Ta8N16O60Si32", "method": "Quenched from the melt with the learned potential PET-MAD, which also gave the vibrations, and relaxed with its cell in r²SCAN (our DFT code). The gap with vibrations is from one snapshot, so its difference from the gap at rest is noisy. A gap is at Γ. It passes over one filled level for every 20 anions, and up to as many empty ones that are spread over fewer than ten atoms. The optical permittivity is from r²SCAN in VASP.", "check_against_measurements": {"summary": "This method failed its check, against internal photoemission from one group on 12 channels and photoemission from seven groups on silicon. Between channels, a change in the insulator's conduction edge over the channel's valence edge was 0.68 eV off (root mean square), where 0.5 was allowed and predicting no change gives 0.70. A change of insulator was 0.69 eV off for electrons, against 0.64, and 0.87 for holes, against 0.92. Without silica, both were about twice as far off as predicting no change. Against internal photoemission, the conduction edges of insulators other than silica lay 0.5 eV too low on silicon, on average, and 0.5 eV too high on germanium. Barriers for holes were 0.7 eV too high on average, and Al₂O₃'s and HfO₂'s on silicon 0.9 to 2.3 eV too high. Nine of the alloy channels weren't compared, SiGe among them. The channel's gap, which the barrier for electrons subtracts, is unchecked, as are the density, the permittivity and the bonds.", "properties": {}}, "caveats": ["By our own rule, a cell is partly crystallised if its cations' strongest Bragg peak is over half a perfect crystal's. Glassy ones have 0.15 to 0.4 of it, and some lie between.", "The hybrid's gaps of these glasses can miss those of real films by about 2 eV either way. Silica's is 9.9 eV against a measured 8.9 (Afanas'ev and Stesmans, 2000)."], "quench_ps": 13.8, "partly_crystallised": false, "density_g_cm3": 3.711, "optical_permittivity_zz": 2.914, "gap_ev": {"r2scan": 4.271, "hse06": 5.28, "dielectric_dependent_pbe0": 6.898, "dielectric_dependent_pbe0_with_vibrations": 6.521}, "cations": {"Si": {"anions_around": 4.031, "median_bond_angstrom": 1.637}, "Ta": {"anions_around": 5.0, "median_bond_angstrom": 1.971}}, "largest_force_left_ev_angstrom": 0.04, "structure_from_learned_potential": {"lattice_angstrom": [[11.652, 0.0, 0.0], [0.0, 11.652, 0.0], [0.0, 0.0, 11.652]], "sites_fractional": [["Si", 0.6265, 0.5168, 0.8282], ["O", 0.3335, 0.0387, 0.8724], ["O", 0.5504, 0.5059, 0.5702], ["O", 0.7165, 0.5817, 0.7457], ["N", 0.3303, 0.6819, 0.6474], ["O", 0.0997, 0.0271, 0.8423], ["Si", 0.2969, 0.4169, 0.8985], ["Si", 0.5882, 0.5729, 0.4497], ["O", 0.7733, 0.167, 0.1087], ["Ta", 0.4581, 0.9841, 0.3646], ["N", 0.1254, 0.5199, 0.5358], ["O", 0.0589, 0.3307, 0.1536], ["Ta", 0.4138, 0.5348, 0.6666], ["Ta", 0.4942, 0.0108, 0.939], ["O", 0.6662, 0.8319, 0.1612], ["O", 0.5178, 0.94, 0.7908], ["O", 0.8154, 0.8876, 0.8335], ["Ta", 0.25, 0.7992, 0.2759], ["O", 0.0898, 0.3714, 0.7119], ["O", 0.6741, 0.242, 0.2976], ["Si", 0.181, 0.6368, 0.8874], ["Si", 0.6641, 0.6277, 0.0513], ["N", 0.0172, 0.1626, 0.5349], ["O", 0.2199, 0.0664, 0.4878], ["Si", 0.7786, 0.098, 0.9884], ["Si", 0.8383, 0.625, 0.6983], ["O", 0.9263, 0.6126, 0.2526], ["N", 0.7488, 0.02, 0.2843], ["O", 0.0517, 0.3645, 0.375], ["O", 0.4908, 0.5419, 0.353], ["O", 0.8711, 0.0779, 0.7203], ["O", 0.8664, 0.4151, 0.8553], ["O", 0.2796, 0.2517, 0.1184], ["O", 0.3121, 0.9542, 0.2981], ["Si", 0.2267, 0.0444, 0.7826], ["Si", 0.1641, 0.4034, 0.4455], ["O", 0.4943, 0.3134, 0.1696], ["N", 0.3184, 0.4073, 0.7479], ["O", 0.5152, 0.8553, 0.2918], ["Si", 0.1518, 0.2742, 0.0641], ["Si", 0.4102, 0.2683, 0.0683], ["O", 0.8095, 0.7046, 0.5866], ["Ta", 0.0389, 0.8474, 0.5138], ["O", 0.1044, 0.9262, 0.0342], ["N", 0.2161, 0.302, 0.5366], ["N", 0.1151, 0.7393, 0.6228], ["Si", 0.8315, 0.9445, 0.7086], ["Si", 0.3943, 0.4453, 0.3907], ["O", 0.2289, 0.7599, 0.8405], ["O", 0.9069, 0.0388, 0.9815], ["Si", 0.808, 0.5399, 0.2692], ["Si", 0.7571, 0.8767, 0.2536], ["Si", 0.2181, 0.3172, 0.6856], ["Ta", 0.5525, 0.9953, 0.639], ["O", 0.4051, 0.3646, 0.9673], ["Si", 0.8433, 0.771, 0.9054], ["N", 0.8266, 0.0847, 0.4904], ["O", 0.3478, 0.5044, 0.5123], ["Si", 0.8866, 0.1553, 0.6045], ["Si", 0.7361, 0.9905, 0.4304], ["Si", 0.9732, 0.7404, 0.27], ["O", 0.2843, 0.5526, 0.9247], ["Si", 0.0614, 0.5029, 0.674], ["O", 0.265, 0.6557, 0.3539], ["O", 0.1814, 0.3515, 0.9487], ["O", 0.9891, 0.7385, 0.4103], ["O", 0.7325, 0.7175, 0.9676], ["N", 0.4177, 0.9567, 0.527], ["O", 0.8972, 0.6914, 0.8046], ["N", 0.0973, 0.7753, 0.2011], ["N", 0.2117, 0.1689, 0.7023], ["O", 0.5024, 0.5712, 0.795], ["N", 0.2109, 0.8371, 0.4569], ["O", 0.8839, 0.8325, 0.219], ["O", 0.8597, 0.4089, 0.2609], ["O", 0.9355, 0.7912, 0.0053], ["Si", 0.9738, 0.3256, 0.2668], ["N", 0.9174, 0.1897, 0.2965], ["O", 0.6394, 0.522, 0.9643], ["Ta", 0.2248, 0.6549, 0.5143], ["Ta", 0.7774, 0.3156, 0.7895], ["O", 0.7712, 0.1952, 0.8913], ["O", 0.2646, 0.4215, 0.343], ["O", 0.66, 0.0258, 0.9668], ["O", 0.6041, 0.0167, 0.4641], ["O", 0.4801, 0.9013, 0.052], ["O", 0.8354, 0.2789, 0.6396], ["O", 0.1183, 0.679, 0.0018], ["O", 0.595, 0.7057, 0.498], ["O", 0.7098, 0.9346, 0.6409], ["O", 0.1101, 0.5748, 0.7856], ["O", 0.9268, 0.5282, 0.655], ["O", 0.4663, 0.1526, 0.0163], ["O", 0.5603, 0.1404, 0.6705], ["Si", 0.0471, 0.0377, 0.9709], ["Si", 0.7772, 0.1576, 0.2463], ["O", 0.4797, 0.1276, 0.2946], ["N", 0.2378, 0.9301, 0.6805], ["O", 0.9345, 0.894, 0.6286], ["N", 0.7297, 0.5844, 0.3918], ["Si", 0.9536, 0.1019, 0.4134], ["O", 0.7326, 0.57, 0.157], ["Si", 0.7334, 0.7183, 0.4702], ["Si", 0.2293, 0.7847, 0.7057], ["Si", 0.1604, 0.1679, 0.5601], ["Si", 0.2748, 0.9479, 0.5374], ["N", 0.7558, 0.8447, 0.4025], ["O", 0.6293, 0.3835, 0.7889], ["O", 0.0135, 0.9751, 0.4027], ["O", 0.3672, 0.7703, 0.1749], ["Si", 0.5169, 0.8045, 0.1535], ["O", 0.5426, 0.6787, 0.0949], ["O", 0.0957, 0.1534, 0.0279], ["Si", 0.5353, 0.2551, 0.2893], ["Si", 0.0645, 0.7952, 0.0559], ["O", 0.4726, 0.3294, 0.3906]]}, "structure_after_r2scan": {"lattice_angstrom": [[11.481, 0.226, -0.052], [0.226, 11.82, 0.058], [-0.052, 0.058, 11.646]], "sites_fractional": [["Si", 0.6274, 0.5235, 0.8322], ["O", 0.3343, 0.037, 0.8726], ["O", 0.5575, 0.5069, 0.5716], ["O", 0.7149, 0.5882, 0.7497], ["N", 0.3317, 0.6747, 0.6473], ["O", 0.1004, 0.026, 0.8395], ["Si", 0.2947, 0.4112, 0.8969], ["Si", 0.5911, 0.574, 0.4504], ["O", 0.7708, 0.1654, 0.1087], ["Ta", 0.4525, 0.9877, 0.3626], ["N", 0.1238, 0.5184, 0.5341], ["O", 0.0545, 0.3241, 0.1495], ["Ta", 0.4186, 0.5282, 0.6686], ["Ta", 0.4966, 0.0102, 0.9374], ["O", 0.6661, 0.8353, 0.1633], ["O", 0.5245, 0.9394, 0.7898], ["O", 0.8134, 0.8915, 0.8305], ["Ta", 0.2494, 0.8019, 0.2778], ["O", 0.0917, 0.3707, 0.7098], ["O", 0.6727, 0.2367, 0.3004], ["Si", 0.179, 0.6333, 0.8855], ["Si", 0.6679, 0.6346, 0.0516], ["N", 0.0156, 0.1622, 0.5346], ["O", 0.219, 0.0646, 0.4883], ["Si", 0.7784, 0.0996, 0.988], ["Si", 0.8367, 0.6293, 0.7018], ["O", 0.9376, 0.6041, 0.2577], ["N", 0.7533, 0.0186, 0.2866], ["O", 0.0533, 0.3599, 0.3714], ["O", 0.4929, 0.5404, 0.355], ["O", 0.8688, 0.0811, 0.7198], ["O", 0.8707, 0.4082, 0.8563], ["O", 0.2801, 0.2483, 0.1188], ["O", 0.3054, 0.9564, 0.2982], ["Si", 0.2281, 0.0413, 0.78], ["Si", 0.1631, 0.4027, 0.4441], ["O", 0.4935, 0.3114, 0.1698], ["N", 0.3203, 0.4023, 0.7474], ["O", 0.5142, 0.8605, 0.2918], ["Si", 0.1509, 0.2693, 0.0608], ["Si", 0.4113, 0.2643, 0.0687], ["O", 0.8065, 0.7095, 0.5898], ["Ta", 0.0344, 0.8475, 0.5105], ["O", 0.1086, 0.9222, 0.032], ["N", 0.2174, 0.2987, 0.5344], ["N", 0.1162, 0.7415, 0.6228], ["Si", 0.8314, 0.9502, 0.7075], ["Si", 0.3957, 0.4479, 0.3921], ["O", 0.2296, 0.7528, 0.8401], ["O", 0.9099, 0.0413, 0.9794], ["Si", 0.8138, 0.5417, 0.2713], ["Si", 0.7566, 0.8773, 0.2575], ["Si", 0.2222, 0.3131, 0.6838], ["Ta", 0.5463, 0.9981, 0.6371], ["O", 0.406, 0.3585, 0.9667], ["Si", 0.8411, 0.7763, 0.9049], ["N", 0.8245, 0.0878, 0.4897], ["O", 0.3493, 0.5019, 0.5151], ["Si", 0.8832, 0.1578, 0.6033], ["Si", 0.7342, 0.9929, 0.4339], ["Si", 0.9782, 0.7314, 0.2699], ["O", 0.281, 0.5443, 0.9266], ["Si", 0.0619, 0.5013, 0.6723], ["O", 0.2721, 0.6603, 0.3568], ["O", 0.1793, 0.3465, 0.9457], ["O", 0.9978, 0.7334, 0.41], ["O", 0.73, 0.7245, 0.9662], ["N", 0.4179, 0.9498, 0.5244], ["O", 0.8967, 0.6937, 0.8073], ["N", 0.0986, 0.7721, 0.1989], ["N", 0.2146, 0.1661, 0.7005], ["O", 0.4982, 0.5754, 0.7989], ["N", 0.2099, 0.8374, 0.4583], ["O", 0.8817, 0.8217, 0.2232], ["O", 0.8573, 0.4087, 0.2607], ["O", 0.9324, 0.7996, 0.0058], ["Si", 0.9725, 0.3219, 0.265], ["N", 0.9176, 0.1889, 0.2956], ["O", 0.6457, 0.5288, 0.9676], ["Ta", 0.2224, 0.6524, 0.5147], ["Ta", 0.7779, 0.3165, 0.7904], ["O", 0.7642, 0.1971, 0.8917], ["O", 0.2639, 0.4279, 0.3443], ["O", 0.6645, 0.0243, 0.9665], ["O", 0.5993, 0.0242, 0.4624], ["O", 0.4796, 0.9034, 0.0505], ["O", 0.831, 0.281, 0.6382], ["O", 0.113, 0.6776, 0.9978], ["O", 0.5905, 0.7057, 0.496], ["O", 0.7107, 0.9443, 0.6347], ["O", 0.1108, 0.5733, 0.7816], ["O", 0.9243, 0.5301, 0.6577], ["O", 0.4684, 0.149, 0.0174], ["O", 0.5355, 0.141, 0.6691], ["Si", 0.0516, 0.0363, 0.9692], ["Si", 0.7772, 0.1543, 0.2462], ["O", 0.4716, 0.1315, 0.2948], ["N", 0.2416, 0.9259, 0.6816], ["O", 0.9359, 0.8968, 0.6297], ["N", 0.7335, 0.5885, 0.3927], ["Si", 0.9529, 0.1025, 0.4138], ["O", 0.7421, 0.5806, 0.1574], ["Si", 0.7306, 0.7205, 0.4712], ["Si", 0.232, 0.7813, 0.7059], ["Si", 0.1613, 0.1683, 0.5591], ["Si", 0.2733, 0.9439, 0.5372], ["N", 0.7534, 0.8467, 0.4066], ["O", 0.6296, 0.3926, 0.7911], ["O", 0.0124, 0.975, 0.4011], ["O", 0.3675, 0.7765, 0.1762], ["Si", 0.5173, 0.8092, 0.1542], ["O", 0.5443, 0.6846, 0.0973], ["O", 0.1014, 0.1487, 0.0252], ["Si", 0.5321, 0.253, 0.2913], ["Si", 0.0647, 0.7951, 0.054], ["O", 0.4741, 0.3305, 0.3926]]}, "run_times": ["r²SCAN and HSE06 on the channel's crystal in our DFT code (8 atoms): 64 s on 16 vCPUs (AMD EPYC).", "melt, quench and vibrations of the glass with PET-MAD, 6 runs (116 atoms): 1,273 to 3,053 s each on 4 vCPUs (AMD EPYC, Intel Xeon).", "r²SCAN relaxation of the glass in our DFT code, 6 runs (116 atoms): 181 to 275 s each on 16 vCPUs (AMD EPYC, Intel Xeon).", "levels of the glass in our DFT code, once with HSE06 and twice with dielectric-dependent PBE0, 6 runs (116 atoms): 162 to 408 s each on 16 vCPUs (AMD EPYC, Intel Xeon).", "melt and quench of the insulator on the channel with PET-MAD, 10 runs (273 atoms): 1,223 to 1,454 s each on 16 vCPUs (AMD EPYC).", "r²SCAN relaxation of the stack in our DFT code, 10 runs (273 atoms): 373 to 966 s each on 16 vCPUs (AMD EPYC, Intel Xeon)."]}